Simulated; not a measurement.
{"fragment": "CN", "formula": "CN", "covered_by": "C*, 4 in the cell, or 4.0 a nm²", "face": "Rh(111)", "about": "Part of a network of reactions for the thermal atomic layer deposition of Rh on itself. The slab was cut from the crystal at rev-vdW-DF2's lattice (a = 3.811 Å), and is 6.6 Å thick, with its lowest 50% of atoms held. In rev-vdW-DF2's tests of this slab with Cl, CO and an adatom, a finer k-mesh than the energies' moved an energy of adsorption by up to 0.01 eV (0.6%), a wider cell (where the site was the same) by 0.04 eV (2.1%), and more held layers by 0.06 eV (3.0%), where the percentages are of those energies' mean size. The clean slab has no moment in rev-vdW-DF2, but r²SCAN+rVV10 has a magnetic state that is 3 meV an atom lower, which isn't used.", "method": "Plane-wave PAW DFT in our DFT code. rev-vdW-DF2 made the structures and vibrations, from starts that learned potentials proposed, and r²SCAN+rVV10, optB88-vdW and RPBE are single points on those structures. optB88-vdW is close kin to rev-vdW-DF2, so their agreement shows little. RPBE has no dispersion, so it binds large fragments too weakly, to the slab and to each other. A star marks what is adsorbed. Energies are electronic, with no zero-point energy unless they say so. PET-MAD ran with D3 dispersion. The slab is Rh64, with its lowest 32 atoms held, in a cell of 1.01 nm² by 22.5 Å, with a dipole correction. Its k-mesh is 2×2 shifted for structures and 3×3 shifted for energies, which are extrapolated from a Gaussian smearing of 0.2 eV. Each energy had a search for lower electronic states. rev-vdW-DF2's also tested for a magnet, and the other methods have spin only where it found one. In a bond or a structure the slab's atoms are marked (s) and the layer's (l), and z is from the slab's highest atom under the layer alone. Atoms count as bonded within 1.22 times the sum of their covalent radii plus 0.1 Å, and hollows of different stacking aren't told apart. Wavenumbers are with the slab held still, so by the reduced mass the stretch of a bond to one of its atoms is too low, by up to about half where that atom is much the lighter. The layer is held still too, so the stretch of a heavy atom's bond to one of its light atoms can be several times too low. The layer's copies are spectators, and whatever the equation names is added to them. Every structure has that same count, which stay whole on the slab but are arranged anew, and its energy is taken against the layer alone, as its own search arranged it, which needn't be the lowest way. What is added can squeeze the spectators into the rest of a small cell, which can cost more than on a wide face at this coverage. Only a metal atom that is added, bare or in a complex, may bond to spectators, and not if one of its ligands is their like. Any other bond to one counts as another species, and so as another step. Whether such a layer would form, or last at a process's temperature, isn't tested here.", "the_layer_alone_in_rev-vdW-DF2": {"copies_by_their_bonds": {"C to 3 Rh": 4}}, "known_errors": ["Against 9 binding energies of H, O and small molecules on Ru, Rh and Ir, derived from measurements, the mean absolute error was 0.33 eV (29% of the mean size) in rev-vdW-DF2, 0.49 (43%) in r²SCAN+rVV10, 0.33 (29%) in optB88-vdW and 0.29 (25%) in RPBE. In rev-vdW-DF2, all of them were too strong. RPBE's error is mostly that of NH₃ and two alkanes, which it binds too weakly or not at all. In rev-vdW-DF2, 7 differences between them of over 0.2 eV (0.61 on average) were 25% off, and 100% had the right sign. So rev-vdW-DF2 missed our pass mark (0.2 eV and 25%, with differences under 50% off and 85% right in sign). Trends between faces are barely tested. No measured case had a halogen, a precursor or a large ligand, or was on Mo or a compound.", "That check is of clean faces. Among spectators only two values were checked, water's binding among O on Ru and CO's barrier to burning among O on Rh (with 0.44 of a layer, against the measured 0.5), and the mean absolute error was 0.18 eV (20% of the mean size) in rev-vdW-DF2, 0.33 (37%) in r²SCAN+rVV10, 0.18 (21%) in optB88-vdW and 0.27 (30%) in RPBE. These are too few for a pass.", "A lower arrangement may exist. A fragment that is no step's reactant has seldom had such a start.", "Of 161 random states and tops on covered faces, a search twice as long from another seed found one lower by over 0.1 eV for 29 (18%), by 1.12 eV at most, and only a higher one for 25. It found one for 1 of the 2 that had none.", "In 14 random cases with no spin in the narrower cells, VASP's r²SCAN+rVV10 gave the saddles' heights over their two ends within 0.008 eV of this program's on average (1.0% of their mean size), and 0.04 eV at worst."], "search": "The learned potential PET-MAD relaxed 56 starts, and then 32 changes to the lowest. Some were set aside, as it bonded to a spectator (2 starts). Another learned potential relaxed the lowest again. DFT relaxed 5 of the proposed structures.", "reaction": "CH4(g) + NH3(g) → CN* + 3.5 H2(g)", "its_energy_eV": {"covered": {"rev-vdW-DF2": 2.62, "r²SCAN+rVV10": 2.78, "optB88-vdW": 2.58, "RPBE": 3.23, "range": "0.65 eV, 23% of their mean size (0.20 eV without RPBE)", "signs": "agree"}, "clean": {"rev-vdW-DF2": 2.22, "r²SCAN+rVV10": 2.32, "optB88-vdW": 2.19, "RPBE": 2.83}}, "rise_from_the_clean_face_eV": {"rev-vdW-DF2": 0.41, "r²SCAN+rVV10": 0.46, "optB88-vdW": 0.39, "RPBE": 0.4, "range": "0.07 eV, 17% of their mean size (0.07 eV without RPBE)", "signs": "agree"}, "in_rev-vdW-DF2": {"bonded": "C to 3 Rh; N to 1 Rh", "bonded_on_the_clean_face": "C to 3 Rh; N to 2 Rh", "bonds_to_the_slab_Å": {"C1–Rh(s)": [1.94, 2.24, 2.26], "N2–Rh(s)": [2.4]}, "own_bonds_Å": {"C1–N2": 1.21}, "bader_charge_e": -0.52, "bader_charges_e": {"C1": 0.55, "N2": -1.07}, "work_function_eV": {"the_layer_alone": 5.79, "with_it": 6.04}, "wavenumbers_cm-1": "47 127 247 281 414 1791", "to_the_nearest_spectators_Å": ["N2–C(l) 3.66", "C1–C(l) 3.96", "C1–C(l) 4.02"], "structure_Å": "C1 0.00 0.00 1.40; N2 -0.82 -0.60 2.05; Rh(s) -0.33 -1.69 -0.04; Rh(s) -1.61 0.69 -0.04; Rh(s) 1.13 0.69 -0.03; C(l) -4.31 -0.88 0.97; C(l) 1.08 3.79 1.01; C(l) 2.54 -3.09 1.02"}, "run_times": ["a search for a fragment's layers with the learned potential PET-MAD (78 atoms): 1,250 s on 16 vCPUs (AMD EPYC).", "anneals by molecular dynamics, and relaxations with a learned potential, and not DFT (68 atoms): 136 s on one shared H100.", "relaxations with a learned potential, and not DFT, 2 runs (68 to 70 atoms): 1 to 3 s each on one shared H100.", "rev-vdW-DF2 relaxation of a slab in our DFT code, 10 runs (68 to 70 atoms): 26 to 186 s each on 16 vCPUs (AMD EPYC, Intel Xeon).", "rev-vdW-DF2 single point on a slab in our DFT code, with a search for lower electronic states, 3 runs (68 to 70 atoms): 28 to 218 s each on 16 vCPUs (AMD EPYC).", "a search for a fragment's poses with the learned potential PET-MAD (66 atoms): 127 s on 16 vCPUs (AMD EPYC).", "a search for a fragment's poses among spectators with the learned potential PET-MAD (70 atoms): 280 s on 16 vCPUs (Intel Xeon).", "r²SCAN+rVV10 single point on a slab in our DFT code, with a search for lower electronic states, 2 runs (68 to 70 atoms): 116 to 181 s each on 16 vCPUs (AMD EPYC).", "optB88-vdW single point on a slab in our DFT code, with a search for lower electronic states, 2 runs (68 to 70 atoms): 49 to 163 s each on 16 vCPUs (AMD EPYC, Intel Xeon).", "RPBE single point on a slab in our DFT code, with a search for lower electronic states, 2 runs (68 to 70 atoms): 29 to 66 s each on 16 vCPUs (AMD EPYC, Intel Xeon).", "rev-vdW-DF2 force constants of an adsorbate by finite differences in our DFT code (70 atoms): 193 s on 16 vCPUs (AMD EPYC)."]}